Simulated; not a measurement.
{"formula": "YFeC2", "space_group": "Cc", "property": "orbital make-up of the electronic states", "method": {"name": "r²SCAN, with Löwdin's projections of the states", "program": "our DFT code", "known_error": "In our tests on 61 crystals, our DFT code and VASP agreed within 0.05 eV on a centre and 1 point on a share nine times in ten, but another choice of orbitals often changes a share by 10 to 60% of itself, and typically moves a centre by 0.1 eV, or by 0.3 for an early metal's d and 0.7 for a metal's p."}, "notes": ["Our DFT code projects the states on free atoms' orbitals, made orthogonal by Löwdin's method, and our own script averages over energy, so counts and shares are approximate.", "A shell's centre is the mean energy of the middle 80% of its filled states, over all its element's atoms, and its marks are the means around their 10% and 90% points. Its count includes its share of the bonds, so a formally empty shell has one too.", "Energies are from the Fermi level, and states are counted down to −12 eV, or −17 for Y 4d and C 2p. A shell may have gaps between its marks, so its centre is a mean and needn't be a level. Weight in a distant band can pull a mark far out, and the centre too.", "Densities of states are of both spins, and are converged to about 5%, except beside narrow peaks and in dips. Those at the Fermi level are averaged over about 0.1 eV, so beside a steep edge they take in its tail.", "The rest of the states lies in shells that aren't named, such as most elements' outer s, or in no orbital, as between the atoms. Most metals' empty p shells aren't projected on, so their neighbours' counts and shares take in part of that weight.", "The d shell of Y is wide enough to take in part of the neighbours' states, so its weight in the filled states and at the Fermi level can be too high.", "The remaining notes are on the crystal's structure and ground state.", "r²SCAN puts the magnetic metals Cr, Fe and Co too low in energy beside many of their compounds, so one that has been made can seem unstable, most of all where that element is among its competing phases.", "r²SCAN can give a metal moments that are too large, or that the real one lacks, and can choose the wrong order."], "structure": {"cell": {"a": 5.218, "b": 5.221, "c": 7.378, "beta": 101.25}, "sites": [["Y", "4a", 0, 0.0734, 0], ["Fe", "4a", 0.0432, 0.4407, 0.7063], ["C", "4a", 0.3185, 0.1917, 0.7846], ["C", "4a", 0.4727, 0.073, 0.9406]], "relaxed_in": "r²SCAN", "starting_structure": "a calculated one from the Alexandria database"}, "values": {"filled_shells": {"Y 4d": {"electrons_per_atom": 2.0, "centre_eV": -3.69, "lower_mark_eV": -10.2, "upper_mark_eV": -0.8}, "Fe 3d": {"electrons_per_atom": 6.7, "centre_eV": -2.5, "lower_mark_eV": -5.7, "upper_mark_eV": -0.7}, "C 2p": {"electrons_per_atom": 3.3, "centre_eV": -5.11, "lower_mark_eV": -9.8, "upper_mark_eV": -1.7}}, "states_at_the_fermi_level_per_eV_per_atom": 0.11, "mean_states_per_eV_per_atom_in_ranges_from_the_fermi_level": {"−1.5 to 0 eV": 0.45, "−0.3 to 0 eV": 0.15, "0 to 0.3 eV": 0.16, "0 to 1.5 eV": 0.37}, "shares_at_the_fermi_level_percent": {"Fe 3d": 61, "Y 4d": 16, "C 2p": 16, "the rest": 7}, "states_at_the_fermi_level_per_eV_per_atom_of_its_element": {"Y 4d": 0.074, "Fe 3d": 0.27, "C 2p": 0.035}}, "ground_state": {"method": "r²SCAN", "program": "our DFT code", "energy_above_hull_meV_per_atom": 23, "magnetic_order": "antiferromagnetic"}, "notes_on_the_results": {"notes": ["Within 1.5 eV of the Fermi level the density of states, per eV and atom and averaged over about 0.1 eV, is highest (0.69) at the lower end of that range. Within 1.5 eV of the Fermi level it is lowest (0.10) at −0.05 eV."]}, "run_times": {"this_property": ["Our DFT code, r²SCAN single point with density of states (8 atoms, 500 k-points, 2,916-point k-mesh for the density of states, spin-polarised): 2.0 min on 16 vCPUs (AMD EPYC)."]}}